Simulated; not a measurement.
{"formula": "MgVO3", "space_group": "Pnma", "property": "electronic permittivity and Born charges", "method": {"name": "HSE06 perturbation theory, with the ions held, on the structure from r²SCAN+U (U = 1 eV on V), in its magnetic order", "program": "dft", "known_error": "In our tests of HSE06 on 15 magnetic insulators, beside four in which it gave no value or didn't finish, the electronic permittivity was typically 6% from the measured one, and no crystal's mean error was much over 10%, except in two compounds of Eu, whose values were 20 and 51% too high."}, "notes": ["The indices and the reflectance, at normal incidence, hold well below the gap and above the vibrations, and the polarisability is by Clausius and Mossotti's relation. A single permittivity is a mean over directions, and the single index and the reflectance follow from the mean electronic permittivity. The principal indices are listed lowest first, and the birefringence is their spread.", "Tensors have x along a and y in the plane of a and b, and a Born tensor is that of the atom at its site's listed position, with a row for each direction of the field. An element's sites are numbered in the structure's order.", "The structure's stability wasn't tested in HSE06.", "The remaining notes are on the crystal's structure and ground state.", "r²SCAN+U can choose the wrong magnetic order, or give one to a crystal that really has none.", "A U can give moments to a compound with one d electron that really has none, as it does the metal SrVO₃, and VO₂, whose ions really pair."], "caution": "Some of these results are doubtful; see the notes after them.", "structure": {"cell": {"a": 5.155, "b": 7.388, "c": 5.002}, "sites": [["Mg", "4c", 0.0567, 0.25, 0.4918], ["V", "4a", 0, 0, 0], ["O", "4c", 0.4417, 0.25, 0.6224], ["O", "8d", 0.1979, 0.5642, 0.6754]], "relaxed_in": "r²SCAN+U (U = 1 eV on V)", "starting_structure": "a calculated one from the Alexandria database"}, "values": {"electronic_permittivity": 5.68, "refractive_index": 2.38, "principal_refractive_indices": [2.322, 2.34, 2.485], "birefringence": 0.163, "reflectance_below_the_gap": 0.167, "electronic_polarisability_Å3_per_formula_unit": 6.93, "electronic_permittivity_tensor": [[6.18, 0, 0], [0, 5.39, 0], [0, 0, 5.47]], "born_charges_e": [{"site": "Mg", "mean": 2.24, "tensor": [[2.29, 0, 0.54], [0, 2.28, 0], [-0.25, 0, 2.14]]}, {"site": "V", "mean": 6.13, "tensor": [[6.95, 0.4, -0.15], [-0.02, 5.66, -0.75], [1.48, 1.26, 5.77]]}, {"site": "O1", "mean": -2.59, "tensor": [[-1.6, 0, -0.1], [0, -4.48, 0], [0.15, 0, -1.69]]}, {"site": "O2", "mean": -2.89, "tensor": [[-3.82, 0.28, 1.59], [0.3, -1.73, -0.01], [1.68, -0.16, -3.11]]}]}, "ground_state": {"method": "r²SCAN+U", "program": "dft", "energy_above_hull_meV_per_atom": 79, "magnetic_order": "antiferromagnetic"}, "notes_on_the_results": {"notes": ["Where the gap without exact exchange is narrow or closed, as it is here, HSE06's electronic permittivity can be far off.", "The remaining notes are on the crystal's structure and ground state.", "The crystal lies 79 meV per atom above another structure of this formula, one from the Materials Project in space group Cmcm."]}, "run_times": {"this_property": ["HSE06 single point (20 atoms, 36 k-points, spin-polarised): 3.7 min on 16 vCPUs (Intel Xeon).", "HSE06 DFPT permittivity and Born charges with their ground state (20 atoms, 36 k-points, further k-points of its own for the field's response, spin-polarised): 5.9 min on 32 vCPUs (AMD EPYC).", "Together these used 4.1 vCPU-hours."]}}